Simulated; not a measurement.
{"formula": "FeCo6Rh", "space_group": "Amm2", "property": "electric field gradients and quadrupole couplings", "method": {"name": "r²SCAN", "program": "dft", "known_error": "In our tests on 74 crystals, none a known magnet or with a U, 83 quadrupole couplings lay typically 10% from the measured ones, but small ones can be far off, and in four salts with nearly degenerate d orbitals Fe's Mössbauer splittings were mostly 1.6 to 3 times too large."}, "notes": ["The gradients are for atoms at rest. Vzz is the tensor's principal value of largest size. A coupling is the size of eQVzz/h, for the isotope's tabulated quadrupole moment Q (Stone, IAEA, INDC(NDS)-0833, 2021). A site's number counts its element's sites in the structure's order.", "The gradients are those of the magnetic state, whose order, uneven filling of the orbitals or slight distortion can give a site a gradient or an asymmetry that the structure's symmetry forbids. Where it makes a site's atoms differ, the largest is given. An NQR line leaves out the hyperfine field of that order, which would split it.", "The remaining notes are on the crystal's structure and ground state.", "r²SCAN puts the magnetic metals Cr, Fe and Co too low in energy beside many of their compounds, so one that has been made can seem unstable, most of all where that element is among its competing phases.", "r²SCAN can give a metal moments that are too large, or that the real one lacks, and can choose the wrong order."], "caution": "Some of these results are doubtful; see the notes after them.", "structure": {"cell": {"a": 3.554, "b": 7.213, "c": 7.171}, "sites": [["Fe", "2a", 0, 0, 0], ["Co", "2a", 0, 0, 0.4875], ["Co", "2b", 0.5, 0, 0.2465], ["Co", "4d", 0, 0.2442, 0.2443], ["Co", "4e", 0.5, 0.2457, 0.4943], ["Rh", "2b", 0.5, 0, 0.7435]], "relaxed_in": "r²SCAN", "starting_structure": "a calculated one from the Alexandria database"}, "values": {"sites": {"Fe": {"Vzz_1e21_V_per_m2": 1.27, "asymmetry": 0.02}, "Co1": {"Vzz_1e21_V_per_m2": 0.74, "asymmetry": 0.09, "Vzz_axis": "along a", "isotope": "59Co", "quadrupole_coupling_size_MHz": 7.49, "highest_NQR_line_MHz": 1.6}, "Co2": {"Vzz_1e21_V_per_m2": 0.89, "asymmetry": 0.2, "Vzz_axis": "along b", "isotope": "59Co", "quadrupole_coupling_size_MHz": 8.99, "highest_NQR_line_MHz": 1.92}, "Co3": {"Vzz_1e21_V_per_m2": -2.9, "asymmetry": 0.07, "Vzz_axis": "towards a neighbouring Fe", "isotope": "59Co", "quadrupole_coupling_size_MHz": 29.4, "highest_NQR_line_MHz": 6.3}, "Co4": {"Vzz_1e21_V_per_m2": 1.3, "asymmetry": 0.25, "Vzz_axis": "at 33° to its shortest bond (to Co)", "isotope": "59Co", "quadrupole_coupling_size_MHz": 13.3, "highest_NQR_line_MHz": 2.82}, "Rh": {"Vzz_1e21_V_per_m2": 0.84, "asymmetry": 0.04}}}, "ground_state": {"method": "r²SCAN", "program": "dft", "energy_above_hull_meV_per_atom": 54, "magnetic_order": "ferromagnetic"}, "notes_on_the_results": {"notes": ["By Löwdin's projections, Co2's d orbitals hold 7.76 electrons, and dxy + dx²−y² − (dxz + dyz)/2 − dz² is +0.02, with z along the axis of Vzz; Co3's d orbitals hold 7.73 electrons, and dxy + dx²−y² − (dxz + dyz)/2 − dz² is −0.12, with z along the axis of Vzz; Co4's d orbitals hold 7.72 electrons, and dxy + dx²−y² − (dxz + dyz)/2 − dz² is +0.06, with z along the axis of Vzz. These counts move charge from anions to cations, so they compare only between sites with like neighbours, and to about 0.03 electron. A positive imbalance makes Vzz more positive, but uneven p orbitals, which aren't counted, often outweigh it.", "At Fe and Rh, a coarser mesh of k-points may change the gradient by up to a quarter, or by 0.04 × 10²¹ V/m² where it is small.", "The remaining notes are on the crystal's structure and ground state.", "The ground state leaves out spin–orbit coupling, which is strong on Rh, and can change or remove the moments, and with them the order and any gap."]}, "run_times": {"this_property": ["r²SCAN single point with electric field gradients, 2 runs (8 atoms, spin-polarised): 2.0 min (1,944 k-points) and 5.5 min (4,096 k-points) on 16 vCPUs.", "r²SCAN single point (8 atoms, 900 k-points, spin-polarised): 65 s on 16 vCPUs (AMD EPYC).", "Together these used 2.3 vCPU-hours."]}}